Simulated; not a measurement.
{"material": "Pm-3m YZn(111) on Fddd TiSi₂(010)", "family": "joints between two conductors", "design": {"substrate": "TiSi2", "film": "YZn", "fit": 1}, "method": "One abrupt interface between two stoichiometric slabs in vacuum, at 0 K, with the film strained to the substrate. Indices are on the axes of each space group's standard setting. Each crystal was relaxed beforehand in r²SCAN+rVV10 in VASP. The learned potential PET-MAD ranked its faces and endings, and with D3 chose the arrangement, and but for magnetic metals and some other magnets set the film's thinning and inner displacements and each slab's far face, which DFT holds as they are. r²SCAN+rVV10 in our DFT code (PAW, 480 eV, dipole correction) relaxed up to 6 Å on each side of the interface, and the same atoms of each slab alone, for up to three pairs of endings. The values are those of the pair with the highest work of separation less the cost of its two cuts, which is the potential's less what the bare slabs gain in DFT.", "check_against_measurements": {"summary": "The works were compared with published values for 30 pairs. The 6 pairs of solid elements, whose values rest on estimated surface energies, were 0.27 J/m² off (root mean square), but the 24 of a metal on a carbide, nitride or boride, mostly measured as liquid drops and then raised by 28% (the median by which the solid metals' calculated surface energies exceed their liquids' measured surface tensions), were 1.3 J/m² too high on average, and their differences hardly beat predicting none (1.15 against 1.26 J/m²). The work functions of 41 faces, nearly all of elements, were 0.31 eV off, and 0.11 eV too low on average. Works between other compounds, and the distance, are unchecked. About a fifth of the library was added after this comparison: most of its magnets, ordered alloys and semimetals, every crystal of over 24 atoms, and those with Pr, Nd or a noble gas.", "properties": {"work of separation": {"bar": "missed, with an error in a change of 1.18 J/m², against a bar of 0.45 and 1.44 for predicting no change", "least_change_taken_as_resolved": "1.45 J/m²"}, "contact potential": {"bar": "missed, with an error in a change of 0.41 eV, against a bar of 0.30 and 0.82 for predicting no change", "least_change_taken_as_resolved": "0.45 eV"}}}, "warnings": ["Nothing tests how far the two crystals would react in time, or whether this interface could be grown. Other faces, endings or oxygen contents can give very different values."], "substrate": {"formula": "TiSi2", "space_group": "Fddd", "lattice_lengths_A": [4.777, 8.226, 8.508], "face": "(010)", "cells_in_the_ending": 1, "outer_planes_before_relaxing": "Si, Ti at 0.7 Å, Si at 1.4 Å, Si at 2.1 Å", "on_the_relaxed_bare_face": "each element's outermost atom lies at a depth of 0.0 Å for Si and 0.6 Å for Ti", "bare_work_function_eV": 4.59}, "film": {"formula": "YZn", "space_group": "Pm-3m", "lattice_lengths_A": [3.553, 3.553, 3.553], "face": "(111)", "cells_in_the_ending": 1, "outer_planes_before_relaxing": "Y, Zn at 1.0 Å, Y at 2.1 Å", "on_the_relaxed_bare_face": "each element's outermost atom lies at a depth of 0.0 Å for Y and 1.0 Å for Zn", "note": "The lattice lengths are the unstrained crystal's, and the bare levels the strained film's.", "bare_work_function_eV": 2.41}, "fit": "1 cell of YZn(111) on 1 of TiSi₂(010), with [1-10] along [100], in 20.3 Å² and 30 atoms; the film is strained by −2.2% and −4.9% in the plane and +3.0% along its normal", "values": {"work_of_separation_J_per_m2": 3.42, "shortest_distance_across_A": 2.83, "contact_potential_eV": -2.18}, "standard_errors": {}, "definitions": {"work_of_separation_J_per_m2": "The energy to part the interface into two relaxed slabs, with the film still strained.", "shortest_distance_across_A": "The shortest distance between an atom of the substrate and one of the film.", "contact_potential_eV": "The film's work function less the substrate's, on the bare faces that join."}, "search": ["the learned potential PET-MAD, with D3's dispersion, relaxed 32 placings of 2 pairs of endings, and has a work of separation of 3.60 J/m² for this one", "TiSi₂ ends, before relaxing and in one cell of its face, in Si, Ti at 0.7 Å, Si at 1.4 Å, Si at 2.1 Å", "YZn ends, before relaxing and in one cell of its face, in Y, Zn at 1.0 Å, Y at 2.1 Å"], "other_endings": ["in the same DFT with YZn ending in Zn, Y at 1.0 Å, Zn at 2.1 Å, which ranks 0.88 J/m² behind: contact potential −0.55 eV and work of separation 2.53 J/m², with a bare work function of 4.04 eV for YZn and Zn–Si nearest across (its joined cell's furthest atom, of Zn, moved 1.11 Å)"], "bonding": "shortest distance across 2.83 Å (Y–Si, the film's atom first); contacts within 1.17 times their covalent radii and 0.7 Å of both atoms' shortest: Y–Si 29.5 per nm² at 2.83–3.12 Å, Zn–Ti 4.9 per nm² at 2.93 Å, Y–Ti 14.8 per nm² at 3.13–3.29 Å", "structure": {"cell_A": [[4.777, 0.0, 0.0], [2.389, 4.254, 0.0], [0.0, 0.0, 38.4]], "symbols": "Si Ti Si Si Ti Si Si Ti Si Si Ti Si Si Ti Si Si Ti Si Zn Y Zn Y Zn Y Zn Y Zn Y Zn Y", "substrate_atoms": 18, "positions_from_the_learned_potential_A": [[3.57, 2.12, 7.44], [2.39, 4.25, 7.98], [5.97, 2.13, 8.72], [2.39, 0.0, 9.12], [3.58, 2.13, 10.05], [4.78, 0.0, 10.73], [5.97, 2.13, 11.29], [2.39, 0.0, 12.02], [3.58, 2.13, 12.75], [0.0, 0.0, 13.37], [1.2, 2.13, 14.1], [4.78, 4.25, 14.71], [3.58, 2.13, 15.37], [7.16, 4.25, 16.19], [5.96, 2.13, 16.93], [2.36, 0.05, 17.14], [3.61, 2.15, 18.16], [6.16, 3.58, 18.89], [6.08, 3.73, 30.96], [3.69, 2.26, 30.37], [1.3, 0.83, 29.34], [6.08, 3.65, 28.17], [3.7, 2.23, 27.14], [1.31, 0.8, 26.08], [6.08, 3.63, 25.02], [3.7, 2.21, 24.02], [1.31, 0.79, 22.89], [6.09, 3.61, 21.89], [3.7, 2.17, 21.0], [1.29, 0.75, 19.71]], "relaxed_positions_A": [[3.57, 2.12, 7.44], [2.39, 4.25, 7.98], [5.97, 2.13, 8.72], [2.39, 0.0, 9.12], [3.58, 2.13, 10.05], [4.78, 0.0, 10.73], [5.97, 2.13, 11.29], [2.39, 0.0, 12.02], [3.58, 2.13, 12.75], [0.0, 0.0, 13.37], [1.2, 2.12, 14.13], [4.78, 4.25, 14.75], [3.58, 2.13, 15.43], [7.15, 4.25, 16.24], [5.96, 2.12, 16.97], [2.35, 0.06, 17.21], [3.63, 2.16, 18.19], [6.2, 3.61, 18.91], [6.11, 3.76, 31.01], [3.72, 2.3, 30.42], [1.33, 0.86, 29.39], [6.11, 3.69, 28.22], [3.72, 2.27, 27.19], [1.33, 0.84, 26.13], [6.11, 3.66, 25.1], [3.72, 2.24, 24.1], [1.34, 0.82, 22.91], [6.12, 3.63, 21.96], [3.73, 2.18, 21.11], [1.32, 0.78, 19.78]], "largest_force_eV_per_A": 0.013}, "run_times": ["structure search with the learned potential PET-MAD and D3 (30 atoms): 80 s on 16 vCPUs (Intel Xeon).", "r²SCAN+rVV10 relaxation of a slab in our DFT code, 5 runs (12 to 30 atoms): 49 to 102 s each on 16 vCPUs (AMD EPYC, Intel Xeon).", "r²SCAN+rVV10 single point of a slab in our DFT code, 5 runs (12 to 30 atoms): 18 to 98 s each on 16 vCPUs (AMD EPYC, Intel Xeon)."]}